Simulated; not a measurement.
{"formula": "Ca3Ga3SbSi2O14", "space_group": "P321", "property": "surface energy and band edges", "of": {"face": "(1 0 -1 0)", "termination": "O, with Ca at 0.68 Å beneath it as cut"}, "method": {"name": "r²SCAN on a slab, with HSE06 for the band edges that are marked so", "program": "dft", "known_error": "In our tests on ten faces, ionisation energies were on average 0.4 eV off in HSE06 and 0.8 in r²SCAN, and up to 1.1 and 1.7 too low (MgO), and seven faces' affinities 0.3 and 0.4 eV off on average, and up to 0.9 and 1.2; the surface energy is untested."}, "notes": ["The band edges are the crystal's own, and leave out the face's states in the gap.", "The cut isn't flat, but goes round some atoms.", "The cut breaks 14.8 Ca–O (2.38 to 2.88 Å) and 4.9 Ga–O (1.86 Å) bonds per nm², for the two new faces together.", "The slab is bare and stoichiometric. A learned potential (PET-OMat) chose its cut and starting positions, from which r²SCAN relaxed it, with its middle held. A reconstruction may have been missed.", "The values leave out spin–orbit coupling.", "The remaining notes are on the crystal's structure and ground state.", "The gap in r²SCAN is typically 20 to 30% too narrow, by our tests."], "structure": {"cell": {"a": 8.099, "c": 4.994}, "sites": [["Ca", "3e", 0.4265, 0, 0], ["Ga", "3f", 0.7467, 0, 0.5], ["Sb", "1a", 0, 0, 0], ["Si", "2d", "1/3", "2/3", 0.4512], ["O", "2d", "1/3", "2/3", 0.7712], ["O", "6g", 0.0857, 0.2256, 0.7661], ["O", "6g", 0.156, 0.68, 0.3128]], "relaxed_in": "r²SCAN", "starting_structure": "a calculated one from the Materials Cloud three-dimensional crystals database, as copied in the data set Massive Atomic Diversity", "slab": {"atoms": 69, "thickness_A": 21.0, "surface_cell": {"a": 4.99, "b": 8.1, "gamma": 90.0}}}, "values": {"surface_energy_J_per_m2": 1.08, "ionisation_energy_eV": 8.1, "electron_affinity_eV": 3.68, "ionisation_energy_hse06_eV": 8.92, "electron_affinity_hse06_eV": 3.41, "gap_at_face_eV": 3.06, "filled_surface_states_above_valence_top_eV": 1.36, "tensile_surface_stress_averaged_over_directions_N_per_m": -0.9, "outer_atoms_move_out_from_slab_middle_A": {"O": -0.12}}, "ground_state": {"method": "r²SCAN", "program": "dft", "energy_above_hull_meV_per_atom": 0, "magnetic_order": "none"}, "run_times": {"this_property": ["The learned potential PET-OMat, first guess at the structure, which DFT may not use (23 atoms): 9 s on 4 vCPUs (Intel Xeon).", "The learned potential PET-OMat, screening and relaxations of candidate slabs, 5 runs (at most 128 atoms): from 94 s (1 face) to 7.8 min (12 faces) on 16 vCPUs, summing to 16 min.", "r²SCAN relaxation in a fixed cell, 6 runs (cell with vacuum): from 38 s (46 atoms, 8 k-points, 7 steps) to 7.0 min (115 atoms, 24 k-points, 7 steps) on 16 vCPUs, summing to 14 min.", "r²SCAN single point, 22 runs: from 31 s (46 atoms, 15 k-points, cell with vacuum) to 8.5 min (138 atoms, 36 k-points, cell with vacuum) on 16 vCPUs (AMD EPYC), summing to 76 min.", "r²SCAN single point, 7 runs: from 21 s (23 atoms, 60 k-points) to 76 s (23 atoms, 108 k-points) on 4 vCPUs (AMD EPYC), summing to 5.1 min.", "r²SCAN single point with band energies, 2 runs (bands at 22 k-points, cell with vacuum): 1.7 min (69 atoms, 15 k-points) and 12 min (115 atoms, 44 k-points) on 16 vCPUs (AMD EPYC).", "r²SCAN single point with band energies, 2 runs (23 atoms, 36 k-points, bands at 1 k-point): 17 to 19 s each on 4 vCPUs (AMD EPYC).", "HSE06 single point with band energies (23 atoms, 36 k-points, bands at 2 k-points): 45 s on 16 vCPUs (AMD EPYC).", "HSE06 single point (46 atoms, 6 k-points, cell with vacuum): 10 min on 16 vCPUs (AMD EPYC).", "HSE06 single point (69 atoms, 10 k-points, cell with vacuum): 5.9 min on 16 vCPUs (AMD EPYC).", "Together these used 37 vCPU-hours.", "These runs were for 7 cuts of its faces together."]}}